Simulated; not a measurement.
{"formula": "KNbSi2O7", "space_group": "P4bm", "property": "electric field gradients and quadrupole couplings", "method": {"name": "r²SCAN", "program": "dft", "known_error": "In our tests on 74 crystals, 83 quadrupole couplings of various elements lay typically 10% from the measured ones, and within 25% four times in five, though small ones can be far off."}, "notes": ["The gradients are for atoms at rest. Vzz is the tensor's principal value of largest size. A coupling is the size of eQVzz/h, for the isotope's tabulated quadrupole moment Q (Stone, IAEA, INDC(NDS)-0833, 2021). A site's number counts its element's sites in the structure's order.", "The remaining notes are on the crystal's structure and ground state.", "In a wide-gap oxide of Ti, V, Nb, Ta, Mo or W, the gap in r²SCAN is typically 0 to 15% below the measured edge of absorption, by our tests."], "caution": "Some of these results are doubtful; see the notes after them.", "values": {"sites": {"K": {"Vzz_1e21_V_per_m2": -0.61, "asymmetry": 0.17, "isotope": "39K", "quadrupole_coupling_size_MHz": 0.884, "highest_NQR_line_MHz": 0.444}, "Nb1": {"Vzz_1e21_V_per_m2": 4.53, "asymmetry": 0.0, "Vzz_axis": "along c (towards a neighbouring O)", "isotope": "93Nb", "quadrupole_coupling_size_MHz": 35.0, "highest_NQR_line_MHz": 5.84}, "Nb2": {"Vzz_1e21_V_per_m2": -0.96, "asymmetry": 0.0, "Vzz_axis": "along c (towards a neighbouring O)", "isotope": "93Nb", "quadrupole_coupling_size_MHz": 7.4, "highest_NQR_line_MHz": 1.23}, "Si1": {"Vzz_1e21_V_per_m2": 1.59, "asymmetry": 0.74}, "Si2": {"Vzz_1e21_V_per_m2": 1.64, "asymmetry": 0.93}, "O1": {"Vzz_1e21_V_per_m2": 0.16, "asymmetry": 0.0, "isotope": "17O", "quadrupole_coupling_size_MHz": 0.099, "highest_NQR_line_MHz": 0.03}, "O2": {"Vzz_1e21_V_per_m2": -1.08, "asymmetry": 0.0, "isotope": "17O", "quadrupole_coupling_size_MHz": 0.667, "highest_NQR_line_MHz": 0.2}, "O3": {"Vzz_1e21_V_per_m2": 8.08, "asymmetry": 0.3, "isotope": "17O", "quadrupole_coupling_size_MHz": 5.0, "highest_NQR_line_MHz": 1.47}, "O4": {"Vzz_1e21_V_per_m2": 8.18, "asymmetry": 0.3, "isotope": "17O", "quadrupole_coupling_size_MHz": 5.06, "highest_NQR_line_MHz": 1.49}, "O5": {"Vzz_1e21_V_per_m2": 9.58, "asymmetry": 0.02, "isotope": "17O", "quadrupole_coupling_size_MHz": 5.93, "highest_NQR_line_MHz": 1.78}, "O6": {"Vzz_1e21_V_per_m2": 5.77, "asymmetry": 0.01, "isotope": "17O", "quadrupole_coupling_size_MHz": 3.57, "highest_NQR_line_MHz": 1.07}, "O7": {"Vzz_1e21_V_per_m2": 6.06, "asymmetry": 0.05, "isotope": "17O", "quadrupole_coupling_size_MHz": 3.75, "highest_NQR_line_MHz": 1.12}}}, "structure": {"cell": {"a": 8.78, "c": 8.119}, "sites": [["K", "4c", 0.1787, 0.6787, 0], ["Nb", "2a", 0, 0, 0.2254], ["Nb", "2a", 0, 0, 0.7291], ["Si", "4c", 0.3765, 0.8765, 0.3087], ["Si", "4c", 0.3763, 0.8763, 0.7025], ["O", "2a", 0, 0, 0.0058], ["O", "2a", 0, 0, 0.5096], ["O", "2b", 0.5, 0, 0.2362], ["O", "2b", 0.5, 0, 0.7749], ["O", "4c", 0.3814, 0.8814, 0.5056], ["O", "8d", 0.0767, 0.212, 0.2392], ["O", "8d", 0.0762, 0.2114, 0.7715]], "relaxed_in": "r²SCAN", "starting_structure": "a measured one from the Crystallography Open Database"}, "ground_state": {"method": "r²SCAN", "program": "dft", "energy_above_hull_meV_per_atom": 0, "magnetic_order": "none"}, "notes_on_the_results": {"notes": ["By Löwdin's projections, Nb1's d orbitals hold 3.00 electrons, and dxy + dx²−y² − (dxz + dyz)/2 − dz² is −0.12, with z along the axis of Vzz; Nb2's d orbitals hold 2.97 electrons, and dxy + dx²−y² − (dxz + dyz)/2 − dz² is −0.15, with z along the axis of Vzz. These counts move charge from anions to cations, so they compare only between sites with like neighbours, and to about 0.03 electron. A positive imbalance makes Vzz more positive, but uneven p orbitals, which aren't counted, often outweigh it.", "Where the asymmetry is near 1, Vzz's sign and axis say little."]}, "run_times": {"this_property": ["r²SCAN single point with electric field gradients (44 atoms, 72 k-points): 26 s on 16 vCPUs (AMD EPYC).", "r²SCAN single point (44 atoms, 72 k-points): 32 s on 16 vCPUs (AMD EPYC).", "Together these used 15 vCPU-minutes."]}}